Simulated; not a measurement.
{"material": "amorphous Zn₅₉Sn₄₁ oxide", "family": "amorphous oxide semiconductors", "design": {"base": "Sn", "second": "Zn", "second_percent": 59, "third": null, "third_percent": 0, "fourth": null, "fourth_percent": 0}, "nominal_atomic_percent": {"O": 58.51, "Sn": 17.01, "Zn": 24.48}, "method": "The learned potential PET-MAD-S 1.6 cooled 6 melts of about 100 atoms (starting temperature 3100 to 3800 K) at 68 to 84 K/ps, with its pressure corrected to DFT's, to 45% of their starting temperature, and then to 300 K in a few ps. r²SCAN+rVV10 then relaxed each glass's atoms and volume at 0 K. Springs kept the hot anions from pairing. So fast a quench leaves more disorder than a real glass has, and the composition may really crystallise or unmix. VASP then calculated the cells in r²SCAN+rVV10 at one k-point, without spin. A cell counts as relaxed if no force is over 0.15 eV/Å. A learned potential proposes how the ions follow a strain or a field, and directions in which it slides are pinned. That can leave one cell's modulus a fifth too high. The moduli are Voigt's averages, an upper bound. Neighbours are counted within 1.32 times the cation's usual distance to its three nearest anions, and their means are over the cations. The mean bond length averages each kind of bond's median. The formation energy is from the elements' crystals and molecules, whose runs had their own cutoff and k-meshes, with no correction. The electrons' responses are plain r²SCAN's. ε∞ is from our DFT code, by perturbation theory on a 3×3×3 mesh, with the cells as VASP had relaxed them. The ions' part of κ is VASP's, with Born charges from a finite field at one k-point. The spectrum is VASP's, of independent electrons on a 3×3×3 mesh, with the empty bands raised by HSE06's shift. Tauc's line is fitted where α is 30,000 to 200,000 per cm, and no gap is given where it ends well below the cells' lowest transitions. The index is at 633 nm, from our DFT code's ε∞, with that spectrum's dispersion.", "check_against_measurements": {"summary": "Against measurements on dense films and bulk glasses of oxides and oxynitrides, this method's mean error, and its root-mean-square error in a change, were: density 1% low and 5% (45 cases); Young's modulus 18% low and 21% (29 cases); index 1% high and 3% (34 cases); dielectric constant κ 3% low and 37% (76 cases); Tauc gap 13% low and 23% (31 cases, and 1 with no value). Over amorphous materials of all sorts, they were 1% high and 2% for 50 bond lengths, and 1% high and 13% for 53 coordination numbers. No formation energy or thermal conductivity was compared. Those cases had ε∞ from VASP's finite field at one k-point, so the index and κ with our DFT code's ε∞ haven't been compared with measurements.", "properties": {"density": {"bar": "met", "least_change_taken_as_resolved": "12%"}, "Young's modulus": {"bar": "missed, with an error in a change of 21% (23% among films), against a bar of 11% and 64% for predicting no change", "least_change_taken_as_resolved": "26%"}, "refractive index": {"bar": "missed, with an error in a change of 4.1% among films, against a bar of 3.5% and 19% for predicting no change", "least_change_taken_as_resolved": "7%"}, "dielectric constant κ": {"bar": "missed, with an error in a change of 37% (45% among films), against a bar of 15% and 90% for predicting no change", "least_change_taken_as_resolved": "57%"}, "mean bond length": {"bar": "missed, with an error in a change of 2.7% among films, against a bar of 2% and 22% for predicting no change", "least_change_taken_as_resolved": "4%"}, "mean coordination number": {"bar": "missed, with an error in a change of 13% (15% among films), against a bar of 10% and 69% for predicting no change", "least_change_taken_as_resolved": "17%"}}}, "density_g_per_cm3": {"mean": 6.145, "standard_error": 0.036, "cells": 6}, "youngs_modulus_gpa": {"mean": 110.284, "standard_error": 4.185, "cells": 6}, "refractive_index": {"mean": 2.132, "standard_error": 0.007, "cells": 4}, "static_dielectric_constant": {"mean": 14.887, "standard_error": 0.61, "cells": 4}, "mean_coordination": {"mean": 4.968, "standard_error": 0.04, "cells": 6}, "mean_bond_length_angstrom": {"mean": 2.027, "standard_error": 0.004, "cells": 6}, "formation_energy_ev_per_atom": {"mean": -1.668, "standard_error": 0.007, "cells": 6}, "reuss_lower_bound_on_youngs_modulus_gpa": 102.912, "neighbours": {"O": {"Sn": {"number": 1.661, "median_distance_angstrom": 2.06}, "Zn": {"number": 1.863, "median_distance_angstrom": 1.998}}, "Sn": {"O": {"number": 5.716, "median_distance_angstrom": 2.06}}, "Zn": {"O": {"number": 4.449, "median_distance_angstrom": 1.998}}}, "notes_on_the_results": {"remarks": ["HSE06's highest filled and lowest empty levels at Γ, which may be a defect's, lie 2.12, 2.25, 2.32, 2.31 eV apart in the cells. It puts the six levels on each side of the gap 1.21 eV further apart, on average, than r²SCAN does.", "No Tauc gap is given, since the fitted line ends below the cells' lowest transitions.", "The cells' own indices are 2.139, 2.147, 2.129, 2.114, and those cells' mean density is 6.176 g/cm³."]}, "run_times": ["r²SCAN response to a field in our DFT code, 4 runs (99 to 101 atoms): 26 to 32 s each on one H100."]}